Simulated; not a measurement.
{"formula": "Ti3Au4Sn4", "space_group": "I-42m", "property": "refractive index and optical absorption", "method": {"name": "r²SCAN by independent particles, moved to HSE06's gap, without excitons, local fields, phonons or spin–orbit coupling", "program": "dft", "known_error": "In our tests on 54 crystals with direct gaps over 1.2 eV, it missed the refractive index measured below the gap by 3% on average, while Abbe numbers were about a quarter too high, and absorption near the edge was often only half the measured."}, "notes": ["If p, d or f levels of Au form a band edge, spin–orbit coupling mixes them, which can brighten a weak or forbidden transition, though not one that parity forbids.", "The remaining notes are on the crystal's structure and ground state.", "In an intermetallic compound, boride, carbide or silicide of a transition metal, the gap in r²SCAN can be too wide as well as too narrow."], "caution": "Some of these results are doubtful; see the notes after them.", "values": {"refractive_index_at_long_wavelengths": 4.71, "electronic_permittivity": 22.2, "refractive_index_at_589_nm": 3.67, "refractive_index_at_589_nm_by_polarisation": {"across c": 3.47, "along c": 4.08}, "birefringence_at_long_wavelengths": 0.037, "birefringence_at_589_nm": 0.605, "abbe_number": null, "onset_of_direct_absorption_at_1_per_μm_eV": 1.14, "onset_above_band_gap_eV": 0.54, "onset_of_direct_absorption_at_10_per_μm_eV": 1.27, "direct_absorption_at_589_nm_per_μm": 54, "efficiency_of_an_ideal_solar_cell_0.5_μm_thick_by_direct_absorption_percent": 12.7}, "structure": {"cell": {"a": 6.283, "c": 12.554}, "sites": [["Ti", "2a", 0, 0, 0], ["Ti", "4d", 0, 0.5, 0.25], ["Au", "8i", 0.2337, 0.2337, 0.1288], ["Sn", "4c", 0, 0.5, 0], ["Sn", "4e", 0, 0, 0.2687]], "relaxed_in": "r²SCAN", "starting_structure": "a calculated one from the Open Quantum Materials Database"}, "ground_state": {"method": "r²SCAN", "program": "dft", "energy_above_hull_meV_per_atom": 0, "magnetic_order": "none"}, "notes_on_the_results": {"notes": ["Every transition is moved up by 0.18 eV, which makes the least direct gap 1.11 eV, as in HSE06. The band gap in HSE06 is 0.60 eV, and without phonons nothing is absorbed between the two.", "The transition across r²SCAN's least direct gap, at Γ, is weak: its Kane energy 2|p|²/m is 0.01 eV, as a mean over polarisations (0.02 across c and 0.00 along c). That is summed over the 2 transitions within about 0.03 eV of the lowest. The first transition at that point whose mean Kane energy is 1 eV or more lies 0.80 eV higher.", "The polarisations' onsets lie close together: their spread, from where one reaches 1 per μm to where all do, is 0.02 eV.", "Up to 8 eV, the mean ε₂, smoothed by 0.1 eV, has peaks of 34 at 1.7 eV, 22 at 2.6 eV and 10 at 5.4 eV.", "Light of 589 nm lies above the direct gap, so the index there is the real part of a complex one, which we haven't tested and which can change fast with the wavelength. The mean index doesn't rise from 656 nm to 486, where it is 4.57 and 4.03, so it has no Abbe number.", "Sunlight (AM1.5G) offers 62.4 mA/cm² above the band gap of 0.60 eV, of which a film 500 nm thick on a mirror, with no reflection at its front, absorbs 43.1 by direct transitions. With only the radiative loss of a perfect absorber with that gap, a film's efficiency would be 12.7%. With so indirect a gap a real film also absorbs with a phonon's help, as silicon does, and could be far more efficient.", "Spin–orbit coupling, which is left out, narrows the least direct gap by 0.06 eV, and may move the onsets by as much.", "The onsets share the error of HSE06's gap. In our tests on 27 semiconductors to which it gave under 1 eV, HSE06 missed the measured gap by 0.2 eV on average."]}, "run_times": {"this_property": ["HSE06 single point with band energies (11 atoms, 75 k-points, bands at 6 k-points): 46 s on 16 vCPUs (AMD EPYC).", "r²SCAN single point with independent-particle optics (11 atoms, 147 k-points, 146 bands, k·p interpolation between the k-points): 83 s on 4 vCPUs (Intel Xeon).", "r²SCAN single point with independent-particle optics (11 atoms, 147 k-points, 1 k-point for the optics, 32 empty bands): 36 s on 4 vCPUs (Intel Xeon).", "Together these used 20 vCPU-minutes."]}}